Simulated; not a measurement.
{"formula": "USbAs", "space_group": "P4/nmm", "property": "Mössbauer parameters", "of": {"nucleus": "121Sb"}, "method": {"name": "r²SCAN", "program": "dft", "known_error": "In our tests its isomer shifts missed 16 measured ones by 0.5 mm/s on average, and its quadrupole couplings missed 83 measured ones of various elements, three of them Sb's, by 10% in the median."}, "notes": ["The parameters are for atoms at rest. Velocities are for the γ ray of 37.13 keV. The coupling is eQVzz, for the ground level's tabulated quadrupole moment Q of −543 mb (Stone, IAEA, INDC(NDS)-0833, 2021).", "The hyperfine field rests on the calculated magnetic order, leaves out its orbital and dipolar parts, and isn't given as a value. At Sb in Pd₂MnSb it was 15% too large (Phys. Rev. C 13, OSTI 7362589).", "The isomer shift is against InSb, from the density at the nucleus by a straight line that is fitted to the measured shifts of 16 sites. In our tests that line put InSb itself at +0.47 mm/s, and not at zero. How well it ranks similar crystals hasn't been tested.", "Spin–orbit coupling is left out, which can move the gradients at and beside U and Sb. In our tests it moved some heavy elements' by next to nothing, and Bi's in Bi₂Se₃ by over half.", "The gradients are those of the magnetic state, whose order, uneven filling of the orbitals or slight distortion can give a site a gradient or an asymmetry that the structure's symmetry forbids.", "The remaining notes are on the crystal's structure and ground state.", "A partly filled 5f shell has several states in r²SCAN, and a calculation can end in one that is up to 0.1 eV per atom above the lowest, with another gap and another ranking of the magnetic orders. In our tests, r²SCAN's volumes for metals with moments on uranium ran from 4% too small to 7% too large.", "DFT can miss strong correlation in the 5f bands of uranium, so the real states at the Fermi level may be quite different.", "r²SCAN can give a metal moments that are too large, or that the real one lacks, and can choose the wrong order."], "caution": "The crystal's structure or ground state is in some doubt; see the notes after the results.", "values": {"sites": {"Sb": {"isomer_shift_mm_per_s": -0.84, "quadrupole_coupling_mm_per_s": 13.78, "Vzz_1e21_V_per_m2": -31.4, "asymmetry": 0.04, "Vzz_axis": "along c", "contact_hyperfine_field_T": null}}}, "structure": {"origin_choice": 2, "cell": {"a": 4.16, "c": 8.615}, "sites": [["U", "2c", 0.25, 0.25, 0.3025], ["Sb", "2a", 0.75, 0.25, 0], ["As", "2c", 0.25, 0.25, 0.6398]], "relaxed_in": "r²SCAN", "starting_structure": "a measured one from the Crystallography Open Database"}, "ground_state": {"method": "r²SCAN", "program": "dft", "energy_above_hull_meV_per_atom": 23, "magnetic_order": "antiferromagnetic"}, "notes_on_the_results": {"notes": ["At Sb the calculation gives a contact hyperfine field of size 10.5 T.", "By Löwdin's projections, Sb's valence shell holds 1.58 s and 3.25 p electrons, of which the p orbital along the axis of Vzz holds 1.26 electrons, and the two across it 0.99 each on average. These counts move charge from anions to cations, so they compare only between sites with like neighbours, and to about 0.03 electron. In our tests such counts followed large changes of a gradient, but not always those of about 10%. In a few test crystals an s electron was worth about −19 mm/s of shift, and a p electron +1.", "The remaining notes are on the crystal's structure and ground state.", "The ground state's moments on uranium are the spins alone, without the orbital moments that spin–orbit coupling brings. The real moments on uranium, and their order, may be quite different, and in many such metals they vanish.", "In its magnetic order, a distortion strains the crystal by up to 0.8% and shifts atoms by up to 0.05 Å, which is averaged out in the structure that is given."]}, "run_times": {"this_property": ["r²SCAN single point with electric field gradients, 2 runs (12 atoms, spin-polarised): 99 s (300 k-points) and 6.2 min (660 k-points) on 16 vCPUs.", "r²SCAN single point (12 atoms, 300 k-points, spin-polarised): 1.8 min on 16 vCPUs (AMD EPYC).", "Together these used 2.6 vCPU-hours."]}}